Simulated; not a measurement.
{"material": "CuZn on Ge(111)", "family": "metallic compounds on silicon and germanium", "design": {"semiconductor": "Ge", "face": "(111)", "contact": "CuZn"}, "name": "CuZn on Ge(111)", "semiconductor": "Ge", "semiconductor_face": "(111)", "contact": "CuZn", "contact_structure": "relaxed from COD 9008814", "contact_space_group": "Pm-3m", "spin": "none, so any magnetic order is left out", "terminating_element": null, "segregated_element": null, "method": "Periodic cells of alternating semiconductor and contact, each with two interfaces and its own orientation of the contact, which takes the strain. The learned potential PET-MAD chose each cell's endings and arrangement. Our DFT code then relaxed all but the semiconductor's middle in r²SCAN (PAW, 480 eV). A barrier joins r²SCAN's Fermi level to the bulk's HSE06 band edges through the electrostatic potential in that middle, with spin–orbit coupling in the valence edge. It and the interface energy are means of the cell's two interfaces. The interface energy is against the bulk semiconductor and the strained contact, whose strain energy is the learned potential's, at the chemical potentials given, and against the pure element for any added atoms. A relaxation has settled once its forces are under 0.12 eV/Å and the next step promises under 0.03 eV, or once they are under 0.35 eV/Å and two steps have gained under 0.03 eV.", "check_against_measurements": {"summary": "This method failed its comparison with measurements on such contacts. Against published barriers of 12 compound contacts on Si and Ge, half of them sputtered nitrides and most with one reading, it was 0.30 eV off (root mean square). The difference between two contacts was 0.36 eV off, which is worse than the 0.26 eV of predicting none, and had the right sign in only 7 of 18 pairs that differ by 0.2 eV or more. Three of the nitrides, including the worst miss, had an amorphous layer at the interface, which the calculation lacks, but it fails without them too. SiGe and interface energies are unchecked. So these values are this method's, and aren't known to be a real contact's.", "properties": {}}, "known_limit": "In the comparison with measurements, six of the seven contacts on Ge whose electron barriers were calculated under 0.35 eV measure 0.49 to 0.60 eV. So a low calculated electron barrier on Ge, or a high one for holes, is probably not a real contact's.", "notes": ["every interface is clean and at 0 K; the search lets the outer 3 to 4 Å of each crystal mix, which for a reactive metal can take up most or all of the contact, as that may be only 11 Å thick", "the search is short and can miss the lowest arrangement, and the barriers have no image lowering or band bending", "the k-mesh is shifted to leave out the zone's centre, so states at a band's very edge aren't sampled; a negative barrier means that the Fermi level lies in the band, and its size is rough", "VASP supplied the band edges' small steps from the k-mesh to the true extrema, and the spin–orbit shift"], "caution": "Some of these results are doubtful; see the notes after them.", "electron_barrier_eV": 0.47, "hole_barrier_eV": 0.18, "hse06_band_gap_eV": 0.65, "interface_energy_J_per_m2": 0.84, "values_are": "means over the cells", "cells_without_a_result": 0, "barrier_standard_error_eV": 0.13, "barrier_standard_error_is": "from these cells' scatter", "chemical_potentials_against_the_elements_eV": {"Ge": 0.0, "Cu": -0.11, "Zn": -0.11}, "cells": [{"contact_face": "(100)", "contact_strains_percent": [1.0, -2.8], "area_angstrom2": 83.7, "formula": "Cu40Ge96Zn50", "electron_barrier_eV": 0.7, "hole_barrier_eV": -0.05, "interface_energy_J_per_m2": 0.84, "k_mesh": [4, 4, 1], "largest_force_eV_per_angstrom": 0.02, "relaxation_settled": true, "thickest_mixed_layer_angstrom": 0.0, "contact_atoms": 90, "contact_atoms_over_3.6_angstrom_from_the_semiconductors": 70, "structure_from_the_learned_potential": {"lattice_angstrom": [[-8.027, 0.0, 0.0], [2.007, -10.427, 0.0], [4.164, -4.115, 40.503]], "species": ["Zn", "Zn", "Zn", "Zn", "Zn", "Zn", "Zn", "Zn", "Zn", "Zn", "Cu", "Cu", "Cu", "Cu", "Cu", "Cu", "Cu", "Cu", "Cu", "Cu", "Zn", "Zn", "Zn", "Zn", "Zn", "Zn", "Zn", "Zn", "Zn", "Zn", "Ge", "Ge", "Ge", "Ge", "Ge", "Ge", "Ge", "Ge", "Ge", "Ge", "Ge", "Ge", "Ge", "Ge", "Ge", "Ge", "Ge", "Ge", "Ge", "Ge", "Ge", "Ge", "Ge", "Ge", "Ge", "Ge", "Ge", "Ge", "Ge", "Ge", "Ge", "Ge", "Ge", "Ge", "Ge", "Ge", "Ge", "Ge", "Ge", "Ge", "Ge", "Ge", "Ge", "Ge", "Ge", "Ge", "Ge", "Ge", "Ge", "Ge", "Ge", "Ge", "Ge", "Ge", "Ge", "Ge", "Ge", "Ge", "Ge", "Ge", "Ge", "Ge", "Ge", "Ge", "Ge", "Ge", "Ge", "Ge", "Ge", "Ge", "Ge", "Ge", "Ge", "Ge", "Ge", "Ge", "Ge", "Ge", "Ge", "Ge", "Ge", "Ge", "Ge", "Ge", "Ge", "Ge", "Ge", "Ge", "Ge", "Ge", "Ge", "Ge", "Ge", "Ge", "Ge", "Ge", "Zn", "Zn", "Zn", "Zn", "Zn", "Zn", "Zn", "Zn", "Zn", "Zn", "Cu", "Cu", "Cu", "Cu", "Cu", "Cu", "Cu", "Cu", "Cu", "Cu", "Zn", "Zn", "Zn", "Zn", "Zn", "Zn", "Zn", "Zn", "Zn", "Zn", "Cu", "Cu", "Cu", "Cu", "Cu", "Cu", "Cu", "Cu", "Cu", "Cu", "Zn", "Zn", "Zn", "Zn", "Zn", "Zn", "Zn", "Zn", "Zn", "Zn", "Cu", "Cu", "Cu", "Cu", "Cu", "Cu", "Cu", "Cu", "Cu", "Cu"], "cartesian_positions_angstrom": [[-0.858, -5.187, -17.296], [-4.872, -5.187, -17.295], [-1.307, -1.07, -17.285], [-5.319, -1.069, -17.286], [-2.911, -7.372, -17.299], [1.103, -7.372, -17.3], [-7.131, -3.158, -17.293], [-3.118, -3.158, -17.293], [-1.184, -9.387, -17.283], [-5.196, -9.386, -17.285], [-0.849, -7.248, -15.816], [-1.143, -3.114, -15.794], [-4.862, -7.248, -15.815], [-2.824, -5.306, -15.811], [-5.156, -3.113, -15.794], [-6.838, -5.306, -15.811], [0.799, -9.458, -15.784], [-3.215, -9.458, -15.782], [-7.372, -1.054, -15.775], [-3.359, -1.054, -15.774], [-4.873, -5.202, -14.316], [-3.142, -3.202, -14.305], [-0.859, -5.203, -14.316], [1.13, -7.352, -14.307], [-2.883, -7.352, -14.308], [-5.193, -9.35, -14.298], [-7.156, -3.202, -14.305], [-1.178, -9.35, -14.297], [-1.332, -1.073, -14.282], [-5.346, -1.074, -14.282], [-5.967, -8.137, -12.029], [-1.954, -8.137, -12.029], [-4.057, -4.599, -12.013], [-0.043, -4.6, -12.014], [-1.984, -1.154, -11.94], [-5.997, -1.154, -11.939], [-3.981, -6.945, -11.152], [0.033, -6.945, -11.152], [-2.026, -3.47, -11.078], [-6.04, -3.47, -11.079], [-8.008, -0.004, -11.064], [-3.995, -0.003, -11.064], [-3.996, -6.952, -8.654], [0.018, -6.952, -8.654], [-2.029, -3.484, -8.61], [-6.043, -3.484, -8.61], [-5.998, -10.419, -8.6], [-1.984, -10.42, -8.601], [-6.008, -5.803, -7.795], [-1.995, -5.804, -7.795], [-3.992, -9.259, -7.785], [-0.018, -2.317, -7.786], [0.02, -9.258, -7.785], [-4.031, -2.318, -7.786], [0.0, -2.317, -5.325], [0.0, -9.268, -5.325], [-4.013, -2.317, -5.325], [-4.013, -9.268, -5.325], [-6.02, -5.793, -5.325], [-2.007, -5.793, -5.325], [-6.02, -1.158, -4.506], [-6.02, -8.11, -4.506], [-2.007, -1.158, -4.506], [-2.007, -8.11, -4.506], [-4.013, -4.634, -4.506], [0.0, -4.634, -4.506], [-6.02, -1.158, -2.048], [-6.02, -8.11, -2.048], [-2.007, -1.158, -2.048], [-2.007, -8.11, -2.048], [-4.013, -4.634, -2.048], [0.0, -4.634, -2.048], [-4.013, 0.0, -1.229], [-4.013, -6.951, -1.229], [0.0, 0.0, -1.229], [0.0, -6.951, -1.229], [-2.007, -3.476, -1.229], [-6.02, -3.476, -1.229], [-4.013, 0.0, 1.229], [-4.013, -6.951, 1.229], [0.0, 0.0, 1.229], [0.0, -6.951, 1.229], [-2.007, -3.476, 1.229], [-6.02, -3.476, 1.229], [0.0, -9.268, 2.048], [-2.007, -5.793, 2.048], [-4.013, -9.268, 2.048], [-6.02, -5.793, 2.048], [0.0, -2.317, 2.048], [-4.013, -2.317, 2.048], [0.0, -9.268, 4.506], [-2.007, -5.793, 4.506], [-4.013, -9.268, 4.506], [-6.02, -5.793, 4.506], [0.0, -2.317, 4.506], [-4.013, -2.317, 4.506], [-6.02, -8.11, 5.325], [0.0, -4.634, 5.325], [-2.007, -8.11, 5.325], [-4.013, -4.634, 5.325], [-6.02, -1.158, 5.325], [-2.007, -1.158, 5.325], [-6.04, -1.167, 7.784], [-1.989, -8.108, 7.784], [-6.002, -8.108, 7.784], [-2.027, -1.167, 7.784], [-4.025, -4.621, 7.794], [-0.012, -4.621, 7.794], [-4.035, -0.006, 8.6], [-0.021, -0.006, 8.6], [-3.991, -6.941, 8.607], [0.023, -6.94, 8.607], [-6.037, -3.474, 8.655], [-2.024, -3.474, 8.655], [-2.025, -10.419, 11.063], [1.988, -10.419, 11.063], [0.015, -6.951, 11.075], [-3.998, -6.951, 11.075], [-2.039, -3.478, 11.153], [-6.052, -3.478, 11.154], [-0.024, -9.267, 11.937], [-4.036, -9.267, 11.937], [-1.969, -5.825, 12.013], [-5.982, -5.826, 12.013], [-0.052, -2.286, 12.026], [-4.066, -2.285, 12.028], [-0.665, -9.338, 14.282], [-4.678, -9.342, 14.283], [-2.866, -7.21, 14.297], [-0.825, -1.061, 14.296], [-7.144, -3.06, 14.305], [1.147, -7.212, 14.299], [-4.838, -1.06, 14.301], [-3.131, -3.058, 14.308], [-1.138, -5.209, 14.316], [-5.151, -5.212, 14.316], [-2.652, -9.35, 15.775], [1.36, -9.355, 15.774], [-2.801, -0.953, 15.785], [-4.861, -7.302, 15.793], [-6.819, -0.958, 15.785], [-0.849, -7.299, 15.793], [-7.195, -5.105, 15.814], [-3.181, -5.105, 15.815], [-1.148, -3.16, 15.819], [-5.165, -3.163, 15.819], [-4.831, -1.021, 17.283], [1.124, -7.251, 17.29], [-2.889, -7.249, 17.292], [-0.818, -1.022, 17.288], [-4.704, -9.343, 17.285], [-3.102, -3.037, 17.297], [-5.149, -5.226, 17.296], [-0.691, -9.342, 17.287], [-1.135, -5.224, 17.296], [-7.116, -3.039, 17.302], [-0.897, -7.282, 18.769], [-1.079, -3.125, 18.761], [-3.136, -5.143, 18.755], [-4.911, -7.283, 18.77], [1.3, -9.355, 18.764], [-2.814, -0.974, 18.768], [-5.089, -3.123, 18.759], [-7.15, -5.146, 18.756], [-2.715, -9.356, 18.764], [-6.824, -0.973, 18.768], [1.085, -7.262, 20.253], [-7.063, -3.073, 20.253], [-1.116, -5.19, 20.245], [-2.928, -7.261, 20.252], [-4.742, -9.336, 20.261], [-0.805, -1.026, 20.249], [-3.051, -3.072, 20.256], [-5.129, -5.19, 20.244], [-0.729, -9.336, 20.259], [-4.819, -1.026, 20.252], [-0.944, -7.246, 21.734], [-1.043, -3.126, 21.736], [-3.144, -5.167, 21.741], [-4.958, -7.246, 21.734], [1.293, -9.381, 21.748], [-2.778, -0.974, 21.742], [-5.058, -3.128, 21.738], [-7.157, -5.166, 21.74], [-2.72, -9.38, 21.748], [-6.792, -0.976, 21.744]]}, "structure_relaxed_in_r2scan": {"lattice_angstrom": [[-8.027, 0.0, 0.0], [2.007, -10.427, 0.0], [4.173, -4.091, 40.568]], "species": ["Zn", "Zn", "Zn", "Zn", "Zn", "Zn", "Zn", "Zn", "Zn", "Zn", "Cu", "Cu", "Cu", "Cu", "Cu", "Cu", "Cu", "Cu", "Cu", "Cu", "Zn", "Zn", "Zn", "Zn", "Zn", "Zn", "Zn", "Zn", "Zn", "Zn", "Ge", "Ge", "Ge", "Ge", "Ge", "Ge", "Ge", "Ge", "Ge", "Ge", "Ge", "Ge", "Ge", "Ge", "Ge", "Ge", "Ge", "Ge", "Ge", "Ge", "Ge", "Ge", "Ge", "Ge", "Ge", "Ge", "Ge", "Ge", "Ge", "Ge", "Ge", "Ge", "Ge", "Ge", "Ge", "Ge", "Ge", "Ge", "Ge", "Ge", "Ge", "Ge", "Ge", "Ge", "Ge", "Ge", "Ge", "Ge", "Ge", "Ge", "Ge", "Ge", "Ge", "Ge", "Ge", "Ge", "Ge", "Ge", "Ge", "Ge", "Ge", "Ge", "Ge", "Ge", "Ge", "Ge", "Ge", "Ge", "Ge", "Ge", "Ge", "Ge", "Ge", "Ge", "Ge", "Ge", "Ge", "Ge", "Ge", "Ge", "Ge", "Ge", "Ge", "Ge", "Ge", "Ge", "Ge", "Ge", "Ge", "Ge", "Ge", "Ge", "Ge", "Ge", "Ge", "Ge", "Zn", "Zn", "Zn", "Zn", "Zn", "Zn", "Zn", "Zn", "Zn", "Zn", "Cu", "Cu", "Cu", "Cu", "Cu", "Cu", "Cu", "Cu", "Cu", "Cu", "Zn", "Zn", "Zn", "Zn", "Zn", "Zn", "Zn", "Zn", "Zn", "Zn", "Cu", "Cu", "Cu", "Cu", "Cu", "Cu", "Cu", "Cu", "Cu", "Cu", "Zn", "Zn", "Zn", "Zn", "Zn", "Zn", "Zn", "Zn", "Zn", "Zn", "Cu", "Cu", "Cu", "Cu", "Cu", "Cu", "Cu", "Cu", "Cu", "Cu"], "cartesian_positions_angstrom": [[-0.886, -5.205, -17.285], [-4.9, -5.205, -17.284], [-1.291, -1.087, -17.274], [-5.303, -1.086, -17.275], [-2.932, -7.386, -17.283], [1.082, -7.386, -17.284], [-7.149, -3.175, -17.28], [-3.136, -3.175, -17.28], [-1.176, -9.397, -17.275], [-5.188, -9.396, -17.276], [-0.872, -7.248, -15.797], [-1.167, -3.128, -15.789], [-4.886, -7.248, -15.796], [-2.847, -5.322, -15.786], [-5.18, -3.128, -15.79], [-6.86, -5.322, -15.786], [0.808, -9.478, -15.78], [-3.206, -9.478, -15.778], [-7.352, -1.068, -15.76], [-3.339, -1.069, -15.759], [-4.892, -5.208, -14.299], [-3.168, -3.192, -14.296], [-0.878, -5.208, -14.298], [1.101, -7.39, -14.295], [-2.912, -7.39, -14.295], [-5.19, -9.376, -14.289], [-7.181, -3.192, -14.296], [-1.176, -9.375, -14.29], [-1.299, -1.088, -14.266], [-5.313, -1.088, -14.265], [-5.983, -8.127, -12.009], [-1.97, -8.127, -12.009], [-4.045, -4.587, -11.998], [-0.032, -4.587, -11.998], [-1.948, -1.135, -11.915], [-5.961, -1.136, -11.914], [-3.991, -6.936, -11.136], [0.022, -6.936, -11.136], [-2.015, -3.453, -11.072], [-6.029, -3.453, -11.071], [-7.983, 0.007, -11.046], [-3.969, 0.008, -11.046], [-4.003, -6.951, -8.642], [0.01, -6.951, -8.642], [-2.029, -3.481, -8.606], [-6.043, -3.481, -8.605], [-5.984, -10.42, -8.588], [-1.97, -10.42, -8.589], [-6.013, -5.799, -7.799], [-2.0, -5.799, -7.798], [-3.984, -9.26, -7.786], [-0.016, -2.317, -7.789], [0.029, -9.26, -7.786], [-4.029, -2.317, -7.789], [0.0, -2.317, -5.325], [0.0, -9.268, -5.325], [-4.013, -2.317, -5.325], [-4.013, -9.268, -5.325], [-6.02, -5.793, -5.325], [-2.007, -5.793, -5.325], [-6.02, -1.158, -4.506], [-6.02, -8.11, -4.506], [-2.007, -1.158, -4.506], [-2.007, -8.11, -4.506], [-4.013, -4.634, -4.506], [0.0, -4.634, -4.506], [-6.02, -1.158, -2.048], [-6.02, -8.11, -2.048], [-2.007, -1.158, -2.048], [-2.007, -8.11, -2.048], [-4.013, -4.634, -2.048], [0.0, -4.634, -2.048], [-4.013, 0.0, -1.229], [-4.013, -6.951, -1.229], [0.0, 0.0, -1.229], [0.0, -6.951, -1.229], [-2.007, -3.476, -1.229], [-6.02, -3.476, -1.229], [-4.013, 0.0, 1.229], [-4.013, -6.951, 1.229], [0.0, 0.0, 1.229], [0.0, -6.951, 1.229], [-2.007, -3.476, 1.229], [-6.02, -3.476, 1.229], [0.0, -9.268, 2.048], [-2.007, -5.793, 2.048], [-4.013, -9.268, 2.048], [-6.02, -5.793, 2.048], [0.0, -2.317, 2.048], [-4.013, -2.317, 2.048], [0.0, -9.268, 4.506], [-2.007, -5.793, 4.506], [-4.013, -9.268, 4.506], [-6.02, -5.793, 4.506], [0.0, -2.317, 4.506], [-4.013, -2.317, 4.506], [-6.02, -8.11, 5.325], [0.0, -4.634, 5.325], [-2.007, -8.11, 5.325], [-4.013, -4.634, 5.325], [-6.02, -1.158, 5.325], [-2.007, -1.158, 5.325], [-6.05, -1.168, 7.784], [-1.992, -8.11, 7.787], [-6.005, -8.11, 7.787], [-2.037, -1.168, 7.784], [-4.02, -4.628, 7.797], [-0.007, -4.628, 7.797], [-4.05, -0.008, 8.584], [-0.037, -0.008, 8.584], [-3.991, -6.946, 8.601], [0.022, -6.946, 8.6], [-6.03, -3.477, 8.639], [-2.017, -3.477, 8.639], [-2.051, -10.436, 11.04], [1.962, -10.436, 11.04], [0.006, -6.976, 11.065], [-4.007, -6.976, 11.065], [-2.03, -3.493, 11.133], [-6.042, -3.493, 11.133], [-0.059, -9.294, 11.907], [-4.072, -9.294, 11.907], [-1.977, -5.844, 11.992], [-5.99, -5.844, 11.992], [-0.037, -2.301, 12.002], [-4.05, -2.301, 12.004], [-0.705, -9.332, 14.256], [-4.719, -9.335, 14.256], [-2.846, -7.226, 14.283], [-0.83, -1.044, 14.278], [-7.118, -3.028, 14.285], [1.167, -7.227, 14.285], [-4.844, -1.043, 14.282], [-3.105, -3.026, 14.287], [-1.124, -5.212, 14.289], [-5.137, -5.213, 14.289], [-2.678, -9.347, 15.747], [1.334, -9.35, 15.748], [-2.813, -0.941, 15.768], [-4.845, -7.295, 15.777], [-6.83, -0.945, 15.769], [-0.833, -7.293, 15.777], [-7.182, -5.097, 15.774], [-3.168, -5.097, 15.774], [-1.132, -3.171, 15.784], [-5.147, -3.173, 15.784], [-4.844, -1.024, 17.258], [1.136, -7.245, 17.263], [-2.878, -7.244, 17.264], [-0.831, -1.025, 17.262], [-4.726, -9.336, 17.258], [-3.088, -3.034, 17.266], [-5.129, -5.219, 17.269], [-0.713, -9.336, 17.26], [-1.116, -5.218, 17.269], [-7.102, -3.035, 17.269], [-0.888, -7.271, 18.759], [-1.065, -3.131, 18.742], [-3.114, -5.136, 18.744], [-4.902, -7.272, 18.759], [1.279, -9.355, 18.739], [-2.835, -0.966, 18.752], [-5.076, -3.13, 18.741], [-7.127, -5.138, 18.745], [-2.735, -9.356, 18.739], [-6.846, -0.965, 18.751], [1.085, -7.257, 20.273], [-7.043, -3.053, 20.27], [-1.092, -5.188, 20.275], [-2.928, -7.257, 20.272], [-4.765, -9.328, 20.272], [-0.823, -1.035, 20.274], [-3.031, -3.053, 20.272], [-5.104, -5.188, 20.274], [-0.752, -9.328, 20.271], [-4.837, -1.035, 20.276], [-0.954, -7.244, 21.788], [-1.019, -3.122, 21.795], [-3.123, -5.157, 21.809], [-4.966, -7.244, 21.788], [1.27, -9.377, 21.803], [-2.789, -0.958, 21.804], [-5.034, -3.123, 21.797], [-7.135, -5.156, 21.808], [-2.742, -9.376, 21.803], [-6.804, -0.959, 21.805]]}}, {"contact_face": "(111)", "contact_strains_percent": [-2.8, -2.8], "area_angstrom2": 41.8, "formula": "Cu21Ge48Zn24", "electron_barrier_eV": 0.12, "hole_barrier_eV": 0.53, "interface_energy_J_per_m2": 0.76, "k_mesh": [4, 4, 1], "largest_force_eV_per_angstrom": 0.061, "relaxation_settled": true, "thickest_mixed_layer_angstrom": 0.0, "contact_atoms": 45, "contact_atoms_over_3.6_angstrom_from_the_semiconductors": 33, "structure_from_the_learned_potential": {"lattice_angstrom": [[0.0, 6.951, 0.0], [-6.02, -3.476, 0.0], [2.008, -1.169, 39.347]], "species": ["Cu", "Cu", "Cu", "Zn", "Zn", "Zn", "Cu", "Cu", "Cu", "Zn", "Zn", "Zn", "Ge", "Ge", "Ge", "Ge", "Ge", "Ge", "Ge", "Ge", "Ge", "Ge", "Ge", "Ge", "Ge", "Ge", "Ge", "Ge", "Ge", "Ge", "Ge", "Ge", "Ge", "Ge", "Ge", "Ge", "Ge", "Ge", "Ge", "Ge", "Ge", "Ge", "Ge", "Ge", "Ge", "Ge", "Ge", "Ge", "Ge", "Ge", "Ge", "Ge", "Ge", "Ge", "Ge", "Ge", "Ge", "Ge", "Ge", "Ge", "Zn", "Zn", "Zn", "Cu", "Cu", "Cu", "Zn", "Zn", "Zn", "Cu", "Cu", "Cu", "Zn", "Zn", "Zn", "Cu", "Cu", "Cu", "Zn", "Zn", "Zn", "Cu", "Cu", "Cu", "Zn", "Zn", "Zn", "Cu", "Cu", "Cu", "Zn", "Zn", "Zn"], "cartesian_positions_angstrom": [[0.011, 0.022, -16.24], [-1.996, 3.497, -16.239], [-4.002, 0.022, -16.238], [0.01, 4.659, -15.384], [-1.996, 1.183, -15.383], [-4.003, -2.292, -15.383], [-4.004, 2.344, -14.544], [0.009, 2.345, -14.543], [-1.998, -1.131, -14.543], [0.007, 0.029, -13.776], [-2.0, 3.505, -13.775], [-4.006, 0.029, -13.774], [-4.0, 2.319, -12.079], [-1.993, 5.795, -12.079], [-6.006, -1.156, -12.079], [-3.999, 0.0, -11.086], [-6.005, 3.476, -11.087], [-1.992, 3.475, -11.087], [-6.016, 3.477, -8.616], [-4.009, 0.002, -8.616], [-2.004, 3.477, -8.616], [-6.017, 1.16, -7.789], [-4.01, 4.636, -7.789], [-2.003, 1.159, -7.789], [-2.007, 1.158, -5.325], [-4.013, -2.317, -5.325], [0.0, 4.634, -5.325], [0.0, 2.317, -4.506], [-2.007, 5.793, -4.506], [-4.013, 2.317, -4.506], [0.0, 2.317, -2.048], [-2.007, -1.158, -2.048], [-4.013, 2.317, -2.048], [-4.013, 0.0, -1.229], [0.0, 6.951, -1.229], [-2.007, 3.476, -1.229], [-4.013, 0.0, 1.229], [0.0, 0.0, 1.229], [-2.007, 3.476, 1.229], [-2.007, 1.158, 2.048], [-4.013, 4.634, 2.048], [0.0, 4.634, 2.048], [-2.007, 1.158, 4.506], [-4.013, -2.317, 4.506], [0.0, 4.634, 4.506], [0.0, 2.317, 5.325], [-2.007, 5.793, 5.325], [-4.013, 2.317, 5.325], [-6.023, -1.159, 7.789], [-4.017, 2.318, 7.789], [-2.011, 5.792, 7.79], [-4.017, 0.001, 8.617], [-2.01, 3.475, 8.618], [-6.024, 3.475, 8.617], [-2.02, 3.474, 11.092], [-4.026, -0.002, 11.09], [-0.012, 6.949, 11.092], [-4.023, 4.633, 12.086], [-6.03, 1.158, 12.086], [-2.017, 1.157, 12.086], [-3.998, 0.016, 13.776], [-6.003, 3.49, 13.78], [-1.991, 3.49, 13.78], [-3.998, 4.65, 14.547], [-6.005, 1.172, 14.548], [-1.992, 1.171, 14.548], [-4.001, 2.331, 15.387], [-6.009, -1.146, 15.389], [-1.994, 5.804, 15.39], [-4.003, 0.012, 16.241], [-6.009, 3.487, 16.246], [-1.996, 3.486, 16.247], [-4.002, 4.647, 17.115], [-1.997, 1.168, 17.116], [-6.009, 1.169, 17.116], [-1.994, 5.802, 17.981], [-6.009, -1.149, 17.98], [-4.002, 2.329, 17.978], [-6.007, 3.486, 18.816], [-4.002, 0.012, 18.812], [-1.995, 3.486, 18.816], [-4.001, 4.646, 19.676], [-1.995, 1.168, 19.676], [-6.008, 1.169, 19.676], [-1.994, 5.804, 20.541], [-6.008, -1.148, 20.54], [-4.0, 2.329, 20.538], [-6.006, 3.486, 21.375], [-4.001, 0.011, 21.373], [-1.994, 3.486, 21.376], [-4.001, 4.646, 22.236], [-1.994, 1.169, 22.236], [-6.008, 1.17, 22.237]]}, "structure_relaxed_in_r2scan": {"lattice_angstrom": [[0.0, 6.951, 0.0], [-6.02, -3.476, 0.0], [1.998, -1.163, 39.397]], "species": ["Cu", "Cu", "Cu", "Zn", "Zn", "Zn", "Cu", "Cu", "Cu", "Zn", "Zn", "Zn", "Ge", "Ge", "Ge", "Ge", "Ge", "Ge", "Ge", "Ge", "Ge", "Ge", "Ge", "Ge", "Ge", "Ge", "Ge", "Ge", "Ge", "Ge", "Ge", "Ge", "Ge", "Ge", "Ge", "Ge", "Ge", "Ge", "Ge", "Ge", "Ge", "Ge", "Ge", "Ge", "Ge", "Ge", "Ge", "Ge", "Ge", "Ge", "Ge", "Ge", "Ge", "Ge", "Ge", "Ge", "Ge", "Ge", "Ge", "Ge", "Zn", "Zn", "Zn", "Cu", "Cu", "Cu", "Zn", "Zn", "Zn", "Cu", "Cu", "Cu", "Zn", "Zn", "Zn", "Cu", "Cu", "Cu", "Zn", "Zn", "Zn", "Cu", "Cu", "Cu", "Zn", "Zn", "Zn", "Cu", "Cu", "Cu", "Zn", "Zn", "Zn"], "cartesian_positions_angstrom": [[0.017, 0.019, -16.264], [-1.99, 3.494, -16.263], [-3.996, 0.018, -16.262], [0.022, 4.65, -15.427], [-1.984, 1.174, -15.425], [-3.992, -2.302, -15.425], [-3.987, 2.331, -14.53], [0.027, 2.332, -14.53], [-1.98, -1.144, -14.53], [0.038, 0.009, -13.812], [-1.969, 3.484, -13.811], [-3.975, 0.009, -13.81], [-4.053, 2.347, -12.07], [-2.046, 5.823, -12.07], [-6.059, -1.128, -12.07], [-4.045, 0.022, -11.059], [-6.052, 3.498, -11.06], [-2.039, 3.498, -11.059], [-6.029, 3.485, -8.596], [-4.023, 0.01, -8.596], [-2.016, 3.485, -8.596], [-6.021, 1.163, -7.784], [-4.015, 4.639, -7.784], [-2.008, 1.163, -7.784], [-2.007, 1.158, -5.325], [-4.013, -2.317, -5.325], [0.0, 4.634, -5.325], [0.0, 2.317, -4.506], [-2.007, 5.793, -4.506], [-4.013, 2.317, -4.506], [0.0, 2.317, -2.048], [-2.007, -1.158, -2.048], [-4.013, 2.317, -2.048], [-4.013, 0.0, -1.229], [0.0, 6.951, -1.229], [-2.007, 3.476, -1.229], [-4.013, 0.0, 1.229], [0.0, 0.0, 1.229], [-2.007, 3.476, 1.229], [-2.007, 1.158, 2.048], [-4.013, 4.634, 2.048], [0.0, 4.634, 2.048], [-2.007, 1.158, 4.506], [-4.013, -2.317, 4.506], [0.0, 4.634, 4.506], [0.0, 2.317, 5.325], [-2.007, 5.793, 5.325], [-4.013, 2.317, 5.325], [-6.017, -1.161, 7.783], [-4.01, 2.315, 7.782], [-2.003, 5.791, 7.783], [-4.002, -0.007, 8.593], [-1.995, 3.469, 8.594], [-6.008, 3.469, 8.594], [-1.97, 3.449, 11.055], [-3.977, -0.026, 11.054], [0.036, 6.925, 11.055], [-3.967, 4.606, 12.064], [-5.974, 1.13, 12.064], [-1.96, 1.13, 12.064], [-4.028, 0.03, 13.801], [-6.034, 3.505, 13.804], [-2.021, 3.505, 13.804], [-4.016, 4.657, 14.521], [-6.022, 1.18, 14.522], [-2.01, 1.18, 14.522], [-4.011, 2.336, 15.415], [-6.019, -1.141, 15.416], [-2.004, 5.81, 15.418], [-4.005, 0.014, 16.25], [-6.011, 3.489, 16.254], [-1.999, 3.488, 16.255], [-4.002, 4.647, 17.126], [-1.996, 1.169, 17.126], [-6.009, 1.17, 17.126], [-1.996, 5.804, 18.024], [-6.011, -1.147, 18.023], [-4.004, 2.33, 18.021], [-6.01, 3.487, 18.792], [-4.004, 0.012, 18.789], [-1.997, 3.487, 18.793], [-4.004, 4.647, 19.691], [-1.998, 1.169, 19.691], [-6.011, 1.17, 19.691], [-1.998, 5.805, 20.593], [-6.012, -1.146, 20.592], [-4.005, 2.33, 20.59], [-6.011, 3.488, 21.361], [-4.005, 0.014, 21.358], [-1.998, 3.488, 21.362], [-4.007, 4.65, 22.257], [-2.001, 1.173, 22.257], [-6.014, 1.173, 22.257]]}}, {"contact_face": "(111)", "contact_strains_percent": [-2.8, -2.8], "area_angstrom2": 41.8, "formula": "Cu21Ge48Zn24", "electron_barrier_eV": 0.43, "hole_barrier_eV": 0.22, "interface_energy_J_per_m2": 0.76, "k_mesh": [4, 4, 1], "largest_force_eV_per_angstrom": 0.023, "relaxation_settled": true, "thickest_mixed_layer_angstrom": 0.0, "contact_atoms": 45, "contact_atoms_over_3.6_angstrom_from_the_semiconductors": 33, "structure_from_the_learned_potential": {"lattice_angstrom": [[0.0, 6.951, 0.0], [-6.02, -3.476, 0.0], [-2.041, -1.157, 39.331]], "species": ["Cu", "Cu", "Cu", "Zn", "Zn", "Zn", "Cu", "Cu", "Cu", "Zn", "Zn", "Zn", "Ge", "Ge", "Ge", "Ge", "Ge", "Ge", "Ge", "Ge", "Ge", "Ge", "Ge", "Ge", "Ge", "Ge", "Ge", "Ge", "Ge", "Ge", "Ge", "Ge", "Ge", "Ge", "Ge", "Ge", "Ge", "Ge", "Ge", "Ge", "Ge", "Ge", "Ge", "Ge", "Ge", "Ge", "Ge", "Ge", "Ge", "Ge", "Ge", "Ge", "Ge", "Ge", "Ge", "Ge", "Ge", "Ge", "Ge", "Ge", "Zn", "Zn", "Zn", "Cu", "Cu", "Cu", "Zn", "Zn", "Zn", "Cu", "Cu", "Cu", "Zn", "Zn", "Zn", "Cu", "Cu", "Cu", "Zn", "Zn", "Zn", "Cu", "Cu", "Cu", "Zn", "Zn", "Zn", "Cu", "Cu", "Cu", "Zn", "Zn", "Zn"], "cartesian_positions_angstrom": [[-0.015, 4.674, -16.217], [-2.021, 1.198, -16.21], [-4.028, -2.277, -16.207], [-2.019, 3.517, -15.394], [-4.029, 0.044, -15.394], [-0.015, 0.04, -15.394], [-2.025, -1.115, -14.535], [-0.015, 2.358, -14.534], [-4.028, 2.362, -14.534], [-0.018, 4.68, -13.729], [-2.024, 1.204, -13.723], [-4.031, -2.271, -13.72], [-1.997, 5.798, -12.071], [-6.011, -1.153, -12.071], [-4.004, 2.322, -12.071], [-4.004, 0.006, -11.099], [-6.01, 3.482, -11.098], [-1.997, 3.482, -11.098], [-4.007, -0.001, -8.623], [-2.001, 3.475, -8.623], [-6.015, 3.474, -8.623], [-6.014, 1.157, -7.791], [-2.001, 1.158, -7.791], [-4.009, 4.633, -7.791], [-2.007, 1.158, -5.325], [-4.013, -2.317, -5.325], [0.0, 4.634, -5.325], [0.0, 2.317, -4.506], [-2.007, 5.793, -4.506], [-4.013, 2.317, -4.506], [0.0, 2.317, -2.048], [-2.007, -1.158, -2.048], [-4.013, 2.317, -2.048], [-4.013, 0.0, -1.229], [0.0, 6.951, -1.229], [-2.007, 3.476, -1.229], [-4.013, 0.0, 1.229], [0.0, 0.0, 1.229], [-2.007, 3.476, 1.229], [-2.007, 1.158, 2.048], [-4.013, 4.634, 2.048], [0.0, 4.634, 2.048], [-2.007, 1.158, 4.506], [-4.013, -2.317, 4.506], [0.0, 4.634, 4.506], [0.0, 2.317, 5.325], [-2.007, 5.793, 5.325], [-4.013, 2.317, 5.325], [-4.02, 2.315, 7.79], [-2.012, 5.79, 7.79], [-6.026, -1.16, 7.79], [-2.013, 3.473, 8.622], [-6.027, 3.474, 8.623], [-4.019, -0.002, 8.622], [-4.029, 0.003, 11.098], [-0.016, 0.003, 11.098], [-2.022, 3.479, 11.098], [-0.016, 4.637, 12.076], [-2.023, 1.162, 12.076], [-4.03, -2.315, 12.076], [-2.064, -1.115, 13.724], [-0.057, 2.358, 13.73], [-4.071, 2.359, 13.733], [-0.057, 4.675, 14.536], [-4.066, -2.275, 14.537], [-2.061, 1.198, 14.538], [-0.051, 0.039, 15.395], [-4.068, 0.041, 15.396], [-2.06, 3.514, 15.397], [-2.058, -1.119, 16.21], [-0.052, 2.355, 16.217], [-4.064, 2.356, 16.219], [-4.063, -2.277, 17.105], [-0.052, 4.673, 17.104], [-2.057, 1.195, 17.105], [-2.057, 3.513, 17.977], [-4.064, 0.04, 17.977], [-0.049, 0.039, 17.977], [-0.05, 2.356, 18.8], [-2.056, -1.12, 18.797], [-4.063, 2.356, 18.801], [-4.063, -2.278, 19.667], [-0.05, 4.674, 19.667], [-2.056, 1.196, 19.667], [-2.056, 3.515, 20.534], [-4.063, 0.04, 20.537], [-0.049, 0.04, 20.538], [-0.05, 2.358, 21.358], [-2.056, -1.12, 21.357], [-4.061, 2.357, 21.358], [-4.064, -2.276, 22.229], [-0.048, 4.676, 22.23], [-2.055, 1.197, 22.229]]}, "structure_relaxed_in_r2scan": {"lattice_angstrom": [[0.0, 6.951, 0.0], [-6.02, -3.476, 0.0], [-2.079, -1.138, 39.356]], "species": ["Cu", "Cu", "Cu", "Zn", "Zn", "Zn", "Cu", "Cu", "Cu", "Zn", "Zn", "Zn", "Ge", "Ge", "Ge", "Ge", "Ge", "Ge", "Ge", "Ge", "Ge", "Ge", "Ge", "Ge", "Ge", "Ge", "Ge", "Ge", "Ge", "Ge", "Ge", "Ge", "Ge", "Ge", "Ge", "Ge", "Ge", "Ge", "Ge", "Ge", "Ge", "Ge", "Ge", "Ge", "Ge", "Ge", "Ge", "Ge", "Ge", "Ge", "Ge", "Ge", "Ge", "Ge", "Ge", "Ge", "Ge", "Ge", "Ge", "Ge", "Zn", "Zn", "Zn", "Cu", "Cu", "Cu", "Zn", "Zn", "Zn", "Cu", "Cu", "Cu", "Zn", "Zn", "Zn", "Cu", "Cu", "Cu", "Zn", "Zn", "Zn", "Cu", "Cu", "Cu", "Zn", "Zn", "Zn", "Cu", "Cu", "Cu", "Zn", "Zn", "Zn"], "cartesian_positions_angstrom": [[0.006, 4.658, -16.232], [-2.001, 1.184, -16.227], [-4.006, -2.292, -16.225], [-2.005, 3.503, -15.422], [-4.014, 0.028, -15.422], [0.0, 0.026, -15.424], [-2.012, -1.13, -14.502], [-0.004, 2.343, -14.502], [-4.017, 2.345, -14.502], [-0.013, 4.666, -13.742], [-2.02, 1.191, -13.739], [-4.026, -2.285, -13.737], [-2.033, 5.824, -12.045], [-6.047, -1.127, -12.045], [-4.04, 2.349, -12.045], [-4.037, 0.029, -11.063], [-6.043, 3.504, -11.063], [-2.03, 3.504, -11.063], [-4.021, 0.009, -8.604], [-2.014, 3.484, -8.604], [-6.027, 3.485, -8.604], [-6.019, 1.162, -7.785], [-2.005, 1.162, -7.785], [-4.012, 4.637, -7.785], [-2.007, 1.158, -5.325], [-4.013, -2.317, -5.325], [0.0, 4.634, -5.325], [0.0, 2.317, -4.506], [-2.007, 5.793, -4.506], [-4.013, 2.317, -4.506], [0.0, 2.317, -2.048], [-2.007, -1.158, -2.048], [-4.013, 2.317, -2.048], [-4.013, 0.0, -1.229], [0.0, 6.951, -1.229], [-2.007, 3.476, -1.229], [-4.013, 0.0, 1.229], [0.0, 0.0, 1.229], [-2.007, 3.476, 1.229], [-2.007, 1.158, 2.048], [-4.013, 4.634, 2.048], [0.0, 4.634, 2.048], [-2.007, 1.158, 4.506], [-4.013, -2.317, 4.506], [0.0, 4.634, 4.506], [0.0, 2.317, 5.325], [-2.007, 5.793, 5.325], [-4.013, 2.317, 5.325], [-4.022, 2.324, 7.785], [-2.016, 5.8, 7.785], [-6.029, -1.152, 7.785], [-2.008, 3.478, 8.604], [-6.021, 3.478, 8.604], [-4.015, 0.002, 8.604], [-4.016, 0.001, 11.064], [-0.002, 0.001, 11.064], [-2.009, 3.476, 11.064], [-0.002, 4.634, 12.046], [-2.008, 1.159, 12.046], [-4.015, -2.317, 12.046], [-2.037, -1.134, 13.73], [-0.03, 2.342, 13.734], [-4.044, 2.341, 13.735], [-0.041, 4.665, 14.499], [-4.053, -2.286, 14.499], [-2.046, 1.188, 14.499], [-0.043, 0.033, 15.416], [-4.058, 0.034, 15.416], [-2.051, 3.508, 15.415], [-2.057, -1.122, 16.218], [-0.051, 2.354, 16.222], [-4.064, 2.354, 16.224], [-4.066, -2.277, 17.098], [-0.054, 4.674, 17.098], [-2.06, 1.196, 17.098], [-2.061, 3.514, 18.013], [-4.068, 0.04, 18.015], [-0.053, 0.04, 18.016], [-0.056, 2.358, 18.767], [-2.063, -1.119, 18.764], [-4.069, 2.357, 18.768], [-4.068, -2.277, 19.675], [-0.055, 4.674, 19.675], [-2.061, 1.196, 19.675], [-2.06, 3.514, 20.579], [-4.067, 0.039, 20.582], [-0.053, 0.039, 20.584], [-0.056, 2.357, 21.333], [-2.062, -1.12, 21.33], [-4.068, 2.357, 21.334], [-4.073, -2.275, 22.252], [-0.059, 4.676, 22.252], [-2.065, 1.198, 22.252]]}}, {"contact_face": "(111)", "contact_strains_percent": [-2.8, -2.8], "area_angstrom2": 97.6, "formula": "Cu47Ge112Zn55", "electron_barrier_eV": 0.64, "hole_barrier_eV": 0.01, "interface_energy_J_per_m2": 1.0, "k_mesh": [4, 4, 1], "largest_force_eV_per_angstrom": 0.045, "relaxation_settled": true, "thickest_mixed_layer_angstrom": 0.0, "contact_atoms": 102, "contact_atoms_over_3.6_angstrom_from_the_semiconductors": 79, "structure_from_the_learned_potential": {"lattice_angstrom": [[-2.007, 10.427, 0.0], [-8.027, -6.951, 0.0], [-3.098, -2.107, 39.827]], "species": ["Cu", "Cu", "Cu", "Cu", "Cu", "Cu", "Cu", "Zn", "Zn", "Zn", "Zn", "Zn", "Zn", "Zn", "Cu", "Cu", "Cu", "Cu", "Cu", "Cu", "Zn", "Zn", "Zn", "Zn", "Zn", "Zn", "Zn", "Ge", "Ge", "Ge", "Ge", "Ge", "Ge", "Ge", "Ge", "Ge", "Ge", "Ge", "Ge", "Ge", "Ge", "Ge", "Ge", "Ge", "Ge", "Ge", "Ge", "Ge", "Ge", "Ge", "Ge", "Ge", "Ge", "Ge", "Ge", "Ge", "Ge", "Ge", "Ge", "Ge", "Ge", "Ge", "Ge", "Ge", "Ge", "Ge", "Ge", "Ge", "Ge", "Ge", "Ge", "Ge", "Ge", "Ge", "Ge", "Ge", "Ge", "Ge", "Ge", "Ge", "Ge", "Ge", "Ge", "Ge", "Ge", "Ge", "Ge", "Ge", "Ge", "Ge", "Ge", "Ge", "Ge", "Ge", "Ge", "Ge", "Ge", "Ge", "Ge", "Ge", "Ge", "Ge", "Ge", "Ge", "Ge", "Ge", "Ge", "Ge", "Ge", "Ge", "Ge", "Ge", "Ge", "Ge", "Ge", "Ge", "Ge", "Ge", "Ge", "Ge", "Ge", "Ge", "Ge", "Ge", "Ge", "Ge", "Ge", "Ge", "Ge", "Ge", "Ge", "Ge", "Ge", "Ge", "Ge", "Ge", "Ge", "Ge", "Ge", "Cu", "Zn", "Zn", "Zn", "Zn", "Zn", "Zn", "Cu", "Cu", "Cu", "Cu", "Cu", "Zn", "Zn", "Zn", "Zn", "Zn", "Zn", "Zn", "Cu", "Cu", "Cu", "Cu", "Cu", "Cu", "Cu", "Zn", "Zn", "Zn", "Zn", "Zn", "Zn", "Zn", "Cu", "Cu", "Cu", "Cu", "Cu", "Cu", "Cu", "Zn", "Zn", "Zn", "Zn", "Zn", "Zn", "Zn", "Cu", "Cu", "Cu", "Cu", "Cu", "Cu", "Cu", "Zn", "Zn", "Zn", "Zn", "Zn", "Zn", "Zn", "Cu", "Cu", "Cu", "Cu", "Cu", "Cu", "Cu", "Zn", "Zn", "Zn", "Zn", "Zn", "Zn", "Zn"], "cartesian_positions_angstrom": [[-2.108, -0.958, -16.741], [-4.508, 5.652, -16.69], [-5.754, -2.087, -16.634], [-5.1, 1.566, -16.647], [-1.287, 3.191, -16.591], [-9.037, 0.091, -16.629], [-8.22, 4.13, -16.195], [-6.976, -4.041, -15.55], [-1.833, 9.324, -15.656], [-2.624, 1.277, -15.669], [-5.814, 3.709, -15.564], [-2.394, 5.115, -15.48], [-3.637, -2.799, -15.433], [-6.773, 0.071, -15.544], [-4.297, -0.447, -15.346], [-8.056, -1.953, -15.158], [-3.239, 7.405, -15.338], [-6.936, 5.654, -14.387], [-3.56, 3.205, -14.44], [-7.682, 2.278, -14.468], [-2.085, -0.923, -14.272], [-1.074, 2.831, -14.132], [-5.795, -2.037, -14.135], [-4.5, 5.57, -14.112], [-5.264, 1.516, -14.115], [-9.135, 4.306, -13.924], [-9.077, 0.131, -14.115], [-2.004, 5.85, -12.111], [-7.98, 2.295, -12.054], [-6.071, 5.752, -12.038], [-4.061, 2.348, -12.042], [-5.99, -1.151, -11.911], [-7.996, -4.698, -11.92], [-2.013, -1.119, -11.909], [-2.019, 3.505, -11.211], [-4.036, 6.959, -11.155], [-8.021, -0.008, -11.088], [-6.013, -3.469, -11.065], [-6.026, 3.48, -11.076], [-3.999, 0.039, -11.056], [-10.01, 3.408, -11.042], [-2.003, 3.492, -8.683], [-4.021, 6.94, -8.662], [-8.019, 0.004, -8.616], [-6.016, 3.477, -8.618], [-6.014, -3.492, -8.599], [-4.008, 0.02, -8.599], [-10.016, 3.466, -8.583], [-8.025, -2.319, -7.796], [-4.007, 4.634, -7.798], [-1.996, 1.18, -7.794], [-4.006, -2.314, -7.792], [-2.015, 8.092, -7.79], [-6.018, 1.167, -7.778], [-8.013, 4.626, -7.77], [-8.027, -2.317, -5.325], [-2.007, 8.11, -5.325], [-6.02, 1.158, -5.325], [-8.027, 4.634, -5.325], [-2.007, 1.158, -5.325], [-4.013, 4.634, -5.325], [-4.013, -2.317, -5.325], [-6.02, -1.158, -4.506], [-8.027, 2.317, -4.506], [-4.013, 2.317, -4.506], [-6.02, 5.793, -4.506], [-8.027, -4.634, -4.506], [-2.007, 5.793, -4.506], [-2.007, -1.158, -4.506], [-6.02, -1.158, -2.048], [-8.027, 2.317, -2.048], [-4.013, 2.317, -2.048], [-6.02, 5.793, -2.048], [-8.027, -4.634, -2.048], [-2.007, 5.793, -2.048], [-2.007, -1.158, -2.048], [-4.013, 0.0, -1.229], [-6.02, 3.476, -1.229], [-2.007, 3.476, -1.229], [-4.013, 6.951, -1.229], [-6.02, -3.476, -1.229], [-8.027, 0.0, -1.229], [-2.007, 10.427, -1.229], [-4.013, 0.0, 1.229], [-6.02, 3.476, 1.229], [-2.007, 3.476, 1.229], [-4.013, 6.951, 1.229], [-6.02, -3.476, 1.229], [-8.027, 0.0, 1.229], [0.0, 0.0, 1.229], [-2.007, 1.158, 2.048], [-4.013, 4.634, 2.048], [-8.027, -2.317, 2.048], [-2.007, 8.11, 2.048], [-4.013, -2.317, 2.048], [-6.02, 1.158, 2.048], [-8.027, 4.634, 2.048], [-2.007, 1.158, 4.506], [-4.013, 4.634, 4.506], [-8.027, -2.317, 4.506], [-2.007, 8.11, 4.506], [-4.013, -2.317, 4.506], [-6.02, 1.158, 4.506], [-8.027, 4.634, 4.506], [-8.027, -4.634, 5.325], [-2.007, 5.793, 5.325], [-6.02, -1.158, 5.325], [-8.027, 2.317, 5.325], [-2.007, -1.158, 5.325], [-4.013, 2.317, 5.325], [-6.02, 5.793, 5.325], [-2.009, 5.798, 7.798], [-6.033, -1.155, 7.764], [-4.004, 2.338, 7.79], [-8.046, -4.636, 7.791], [-6.015, 5.788, 7.797], [-8.022, 2.315, 7.788], [-2.011, -1.174, 7.795], [-4.033, 0.011, 8.562], [-6.028, -3.471, 8.571], [-2.007, 3.495, 8.669], [-4.015, 6.937, 8.672], [-8.024, 0.0, 8.616], [-6.018, 3.469, 8.653], [-10.033, 3.464, 8.609], [-4.056, 0.056, 11.008], [-6.018, -3.517, 11.02], [-1.988, 3.454, 11.176], [-4.026, 6.91, 11.185], [-8.03, -0.017, 11.075], [-6.057, 3.45, 11.159], [-2.027, 10.381, 11.069], [-4.067, -2.253, 11.861], [-2.036, 1.099, 11.906], [-6.068, 1.108, 12.091], [-8.072, 4.633, 11.973], [-1.985, 8.055, 12.01], [-7.935, -2.305, 12.008], [-4.029, 4.577, 12.174], [-5.468, 3.085, 13.726], [-1.615, 4.765, 13.862], [-9.085, 1.776, 14.164], [-6.499, -4.84, 14.159], [-5.116, -0.981, 13.959], [-3.024, -2.634, 14.085], [-2.107, 0.712, 14.245], [-3.187, 2.98, 14.72], [-6.572, 1.054, 14.526], [-7.229, -2.384, 14.424], [-2.695, 6.91, 14.645], [0.132, 0.417, 15.316], [-8.381, -0.378, 15.551], [-1.407, -1.396, 15.663], [-4.481, 5.134, 14.79], [-0.844, 2.724, 15.463], [-7.488, 3.415, 15.326], [-4.318, 0.928, 15.571], [-5.132, -3.09, 15.536], [-5.256, 3.184, 16.243], [-6.696, -4.784, 16.619], [-2.127, 4.853, 16.195], [-9.042, 1.819, 16.637], [-5.994, -0.823, 16.288], [-2.692, -3.376, 16.378], [-2.082, 0.709, 16.71], [-7.624, -2.49, 17.008], [-3.682, -1.23, 17.194], [-6.65, 1.366, 17.176], [0.091, 0.358, 17.792], [-3.065, 2.867, 17.242], [-6.303, 5.307, 16.85], [-2.462, 6.933, 17.409], [-4.36, 0.968, 18.126], [-0.809, 2.61, 18.127], [-4.067, 5.025, 17.898], [-5.239, -3.053, 18.018], [-8.145, -0.321, 18.157], [-1.437, -1.443, 18.281], [-7.555, 3.518, 17.973], [-5.842, -0.814, 18.917], [-2.139, 0.727, 19.22], [-5.321, 3.114, 18.905], [-6.611, -4.832, 19.161], [-1.746, 4.834, 18.834], [-2.82, -3.28, 18.957], [-9.076, 1.764, 19.15], [-3.035, 2.95, 19.709], [-7.456, -2.542, 19.494], [-2.522, 6.886, 20.018], [-3.612, -1.161, 19.935], [-6.703, 1.32, 19.842], [0.062, 0.37, 20.316], [-6.245, 5.29, 19.42], [-4.389, 1.065, 20.672], [-0.811, 2.647, 20.677], [-4.048, 5.001, 20.579], [-5.172, -3.037, 20.548], [-8.18, -0.427, 20.674], [-1.358, -1.453, 20.936], [-7.587, 3.514, 20.58], [-1.748, 4.838, 21.554], [-5.775, -0.777, 21.538], [-9.036, 1.728, 21.696], [-2.148, 0.713, 21.76], [-5.401, 3.088, 21.646], [-6.636, -4.849, 21.75], [-2.833, -3.252, 21.542], [-3.067, 2.919, 22.196], [-7.385, -2.556, 22.004], [-2.582, 6.886, 22.612], [-3.575, -1.157, 22.609], [-6.756, 1.277, 22.526], [0.058, 0.351, 22.8], [-6.266, 5.319, 22.001]]}, "structure_relaxed_in_r2scan": {"lattice_angstrom": [[-2.007, 10.427, 0.0], [-8.027, -6.951, 0.0], [-3.094, -2.151, 39.797]], "species": ["Cu", "Cu", "Cu", "Cu", "Cu", "Cu", "Cu", "Zn", "Zn", "Zn", "Zn", "Zn", "Zn", "Zn", "Cu", "Cu", "Cu", "Cu", "Cu", "Cu", "Zn", "Zn", "Zn", "Zn", "Zn", "Zn", "Zn", "Ge", "Ge", "Ge", "Ge", "Ge", "Ge", "Ge", "Ge", "Ge", "Ge", "Ge", "Ge", "Ge", "Ge", "Ge", "Ge", "Ge", "Ge", "Ge", "Ge", "Ge", "Ge", "Ge", "Ge", "Ge", "Ge", "Ge", "Ge", "Ge", "Ge", "Ge", "Ge", "Ge", "Ge", "Ge", "Ge", "Ge", "Ge", "Ge", "Ge", "Ge", "Ge", "Ge", "Ge", "Ge", "Ge", "Ge", "Ge", "Ge", "Ge", "Ge", "Ge", "Ge", "Ge", "Ge", "Ge", "Ge", "Ge", "Ge", "Ge", "Ge", "Ge", "Ge", "Ge", "Ge", "Ge", "Ge", "Ge", "Ge", "Ge", "Ge", "Ge", "Ge", "Ge", "Ge", "Ge", "Ge", "Ge", "Ge", "Ge", "Ge", "Ge", "Ge", "Ge", "Ge", "Ge", "Ge", "Ge", "Ge", "Ge", "Ge", "Ge", "Ge", "Ge", "Ge", "Ge", "Ge", "Ge", "Ge", "Ge", "Ge", "Ge", "Ge", "Ge", "Ge", "Ge", "Ge", "Ge", "Ge", "Ge", "Ge", "Ge", "Cu", "Zn", "Zn", "Zn", "Zn", "Zn", "Zn", "Cu", "Cu", "Cu", "Cu", "Cu", "Zn", "Zn", "Zn", "Zn", "Zn", "Zn", "Zn", "Cu", "Cu", "Cu", "Cu", "Cu", "Cu", "Cu", "Zn", "Zn", "Zn", "Zn", "Zn", "Zn", "Zn", "Cu", "Cu", "Cu", "Cu", "Cu", "Cu", "Cu", "Zn", "Zn", "Zn", "Zn", "Zn", "Zn", "Zn", "Cu", "Cu", "Cu", "Cu", "Cu", "Cu", "Cu", "Zn", "Zn", "Zn", "Zn", "Zn", "Zn", "Zn", "Cu", "Cu", "Cu", "Cu", "Cu", "Cu", "Cu", "Zn", "Zn", "Zn", "Zn", "Zn", "Zn", "Zn"], "cartesian_positions_angstrom": [[-2.13, -0.944, -16.717], [-4.501, 5.692, -16.683], [-5.74, -2.056, -16.643], [-5.098, 1.57, -16.615], [-1.261, 3.218, -16.574], [-9.065, 0.099, -16.599], [-8.25, 4.15, -16.175], [-6.976, -4.008, -15.508], [-1.837, 9.322, -15.644], [-2.644, 1.303, -15.685], [-5.827, 3.729, -15.57], [-2.405, 5.103, -15.447], [-3.634, -2.789, -15.418], [-6.788, 0.067, -15.559], [-4.306, -0.437, -15.305], [-8.068, -1.934, -15.086], [-3.245, 7.41, -15.311], [-6.941, 5.667, -14.354], [-3.596, 3.194, -14.413], [-7.693, 2.29, -14.448], [-2.08, -0.904, -14.251], [-1.109, 2.858, -14.114], [-5.794, -2.054, -14.131], [-4.518, 5.548, -14.11], [-5.303, 1.523, -14.095], [-9.158, 4.319, -13.899], [-9.096, 0.162, -14.088], [-1.967, 5.87, -12.052], [-7.983, 2.276, -12.029], [-6.073, 5.753, -12.016], [-4.051, 2.357, -12.025], [-5.992, -1.182, -11.886], [-8.035, -4.712, -11.891], [-2.006, -1.124, -11.888], [-2.029, 3.516, -11.164], [-4.029, 6.951, -11.149], [-7.99, -0.017, -11.046], [-6.029, -3.495, -11.056], [-6.028, 3.474, -11.074], [-4.001, 0.035, -11.068], [-10.004, 3.389, -11.024], [-2.003, 3.492, -8.649], [-4.018, 6.938, -8.655], [-8.003, 0.002, -8.586], [-6.016, 3.47, -8.612], [-6.016, -3.506, -8.589], [-4.009, 0.015, -8.605], [-10.008, 3.46, -8.569], [-8.017, -2.325, -7.795], [-4.01, 4.633, -7.798], [-1.994, 1.167, -7.802], [-4.005, -2.319, -7.802], [-2.008, 8.084, -7.791], [-6.005, 1.163, -7.775], [-8.008, 4.617, -7.766], [-8.027, -2.317, -5.325], [-2.007, 8.11, -5.325], [-6.02, 1.158, -5.325], [-8.027, 4.634, -5.325], [-2.007, 1.158, -5.325], [-4.013, 4.634, -5.325], [-4.013, -2.317, -5.325], [-6.02, -1.158, -4.506], [-8.027, 2.317, -4.506], [-4.013, 2.317, -4.506], [-6.02, 5.793, -4.506], [-8.027, -4.634, -4.506], [-2.007, 5.793, -4.506], [-2.007, -1.158, -4.506], [-6.02, -1.158, -2.048], [-8.027, 2.317, -2.048], [-4.013, 2.317, -2.048], [-6.02, 5.793, -2.048], [-8.027, -4.634, -2.048], [-2.007, 5.793, -2.048], [-2.007, -1.158, -2.048], [-4.013, 0.0, -1.229], [-6.02, 3.476, -1.229], [-2.007, 3.476, -1.229], [-4.013, 6.951, -1.229], [-6.02, -3.476, -1.229], [-8.027, 0.0, -1.229], [-2.007, 10.427, -1.229], [-4.013, 0.0, 1.229], [-6.02, 3.476, 1.229], [-2.007, 3.476, 1.229], [-4.013, 6.951, 1.229], [-6.02, -3.476, 1.229], [-8.027, 0.0, 1.229], [0.0, 0.0, 1.229], [-2.007, 1.158, 2.048], [-4.013, 4.634, 2.048], [-8.027, -2.317, 2.048], [-2.007, 8.11, 2.048], [-4.013, -2.317, 2.048], [-6.02, 1.158, 2.048], [-8.027, 4.634, 2.048], [-2.007, 1.158, 4.506], [-4.013, 4.634, 4.506], [-8.027, -2.317, 4.506], [-2.007, 8.11, 4.506], [-4.013, -2.317, 4.506], [-6.02, 1.158, 4.506], [-8.027, 4.634, 4.506], [-8.027, -4.634, 5.325], [-2.007, 5.793, 5.325], [-6.02, -1.158, 5.325], [-8.027, 2.317, 5.325], [-2.007, -1.158, 5.325], [-4.013, 2.317, 5.325], [-6.02, 5.793, 5.325], [-2.005, 5.804, 7.792], [-6.033, -1.138, 7.76], [-4.008, 2.345, 7.79], [-8.037, -4.622, 7.797], [-6.016, 5.803, 7.8], [-8.026, 2.328, 7.792], [-2.009, -1.153, 7.8], [-4.034, 0.022, 8.559], [-6.018, -3.446, 8.568], [-2.008, 3.5, 8.649], [-4.006, 6.948, 8.641], [-8.022, 0.012, 8.605], [-6.015, 3.482, 8.637], [-10.029, 3.482, 8.609], [-4.056, 0.094, 11.002], [-5.994, -3.478, 11.019], [-1.982, 3.477, 11.148], [-4.005, 6.93, 11.141], [-8.04, 0.001, 11.059], [-6.065, 3.467, 11.144], [-2.013, 10.415, 11.069], [-4.022, -2.224, 11.835], [-2.027, 1.129, 11.887], [-6.074, 1.12, 12.07], [-8.054, 4.675, 11.951], [-1.987, 8.087, 11.98], [-7.934, -2.288, 11.995], [-4.02, 4.602, 12.138], [-5.433, 3.074, 13.694], [-1.64, 4.762, 13.875], [-9.096, 1.741, 14.158], [-6.494, -4.837, 14.157], [-5.128, -0.986, 13.942], [-3.02, -2.626, 14.077], [-2.112, 0.684, 14.23], [-3.173, 2.94, 14.728], [-6.57, 1.059, 14.497], [-7.257, -2.374, 14.394], [-2.691, 6.906, 14.706], [0.13, 0.399, 15.3], [-8.364, -0.384, 15.561], [-1.411, -1.404, 15.703], [-4.408, 5.115, 14.803], [-0.825, 2.71, 15.446], [-7.497, 3.393, 15.298], [-4.327, 0.914, 15.566], [-5.166, -3.082, 15.509], [-5.265, 3.174, 16.213], [-6.708, -4.823, 16.63], [-2.078, 4.815, 16.232], [-9.048, 1.815, 16.624], [-5.98, -0.827, 16.287], [-2.736, -3.374, 16.371], [-2.077, 0.719, 16.688], [-7.615, -2.49, 16.975], [-3.678, -1.234, 17.195], [-6.656, 1.352, 17.139], [0.078, 0.332, 17.79], [-3.08, 2.844, 17.23], [-6.327, 5.288, 16.771], [-2.478, 6.934, 17.389], [-4.369, 0.953, 18.124], [-0.81, 2.616, 18.084], [-4.092, 5.011, 17.823], [-5.238, -3.083, 17.988], [-8.161, -0.322, 18.159], [-1.452, -1.447, 18.324], [-7.551, 3.509, 17.949], [-5.844, -0.832, 18.894], [-2.136, 0.738, 19.214], [-5.324, 3.1, 18.887], [-6.624, -4.854, 19.151], [-1.766, 4.831, 18.837], [-2.818, -3.293, 18.945], [-9.084, 1.758, 19.148], [-3.048, 2.949, 19.713], [-7.452, -2.559, 19.464], [-2.518, 6.886, 20.022], [-3.61, -1.162, 19.94], [-6.707, 1.308, 19.815], [0.061, 0.361, 20.341], [-6.251, 5.282, 19.365], [-4.386, 1.066, 20.67], [-0.812, 2.648, 20.642], [-4.061, 4.996, 20.564], [-5.166, -3.061, 20.531], [-8.168, -0.435, 20.665], [-1.351, -1.461, 20.956], [-7.572, 3.507, 20.557], [-1.752, 4.831, 21.514], [-5.764, -0.787, 21.492], [-9.015, 1.711, 21.679], [-2.13, 0.708, 21.77], [-5.409, 3.071, 21.661], [-6.66, -4.869, 21.748], [-2.821, -3.256, 21.528], [-3.06, 2.917, 22.222], [-7.38, -2.554, 21.984], [-2.571, 6.87, 22.633], [-3.581, -1.172, 22.611], [-6.748, 1.243, 22.558], [0.065, 0.307, 22.84], [-6.274, 5.326, 21.988]]}}], "notes_on_the_results": {"notes": ["the chemical potentials given are in the middle of the range that the two crystals allow; the search could add or remove atoms at those, as if from a reservoir, and the interface energy includes what that gained; had the two crystals been their only source, with pure elements left over, the same cells would give about 0.9 J/m², or less if those elements reacted in turn", "at electron barriers under 0.28 eV the Fermi level is inside r²SCAN's own conduction band, whose electrons may hold the barrier up", "at hole barriers under 0.02 eV the Fermi level is inside r²SCAN's own valence band, whose holes may hold the barrier up"]}, "run_times": ["structure search with the learned potential PET-MAD, 4 runs (93 to 214 atoms): 363 to 1,111 s each on 16 vCPUs (AMD EPYC, Intel Xeon).", "r²SCAN relaxation in our DFT code, 3 runs (93 to 186 atoms): 82 to 352 s each on 16 vCPUs (AMD EPYC, Intel Xeon).", "r²SCAN single point in our DFT code (186 atoms): 1,468 s on 60 vCPUs (AMD EPYC).", "r²SCAN single point in our DFT code, 2 runs (93 atoms): 99 to 101 s each on 16 vCPUs (AMD EPYC, Intel Xeon).", "r²SCAN relaxation in our DFT code (214 atoms): 218 s on 60 vCPUs (AMD EPYC).", "r²SCAN single point in our DFT code (214 atoms): 383 s on 60 vCPUs (AMD EPYC)."]}